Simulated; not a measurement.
{"material": "amorphous SiO₂/largely crystalline HfO₂ with an oxide layer of B, at 10.9×10¹⁴ cations/cm²", "family": "thinner and thicker dipole layers between amorphous silica and largely crystalline hafnia", "design": {"dopant": "B", "codopant": null, "share": 50, "cations": 12}, "added_cations_1e14_per_cm2": {"B": 10.88}, "method": "Learned potentials made this structure. NEP89 quenched the two films, and PET-MAD relaxed them, and then, with every mass set to 25 u, melted the middle of the stack at 5000 K, held it at 3200 K for 4.5 ps, cooled it to 1400 K in 9 ps and then to 100 K, and relaxed it. r²SCAN at 500 eV (PAW, Γ point, dipole correction) then relaxed it for up to 12 steps, towards 0.12 eV/Å. Atoms tagged 0 stayed where the potentials put them, and those tagged 2 moved as one body. The undoped stacks' and crystalline oxides' values were calculated beforehand in the DFT code, with the same PAW files. A threshold shift is the vacuum step of a blank, which is the same stack with a layer of HfO₂, less this stack's. The blank's layer has as many cations as this one. What HSE06 adds to the blank is taken from a blank with eight. No cell was tested for whether bonds still join the silica to the hafnia.", "check_against_measurements": "At this dose the method failed its check. With La, Al and Y, mean shifts from the blank were 0.37 V off, where predicting no shift gives 0.29, though the three came out in the measured order. From the stack with no layer, which wasn't the check's zero, they were 0.20 V off. The measured values were interpolated or scaled from other doses, and the other elements and quantities are unchecked at this one. No measured shift was compared for B.", "limits": "There is no silicon channel, gate metal or fixed charge, and the layer was put at the interface by hand. The potentials have no explicit long-range electrostatics. PET-MAD's energies favour large dipoles more than r²SCAN's do, so it probably exaggerates differences between layers. The slab's free faces can set its gap. The melt's height is fixed by an assumed volume for each oxide, which the added thickness mostly repeats.", "note": "This is one small glass. Its step scatters from glass to glass by 0.6 to 1.2 V, depending on the layer, so only the mean of many is a prediction. A state's shares are as the DFT code divides it among the atoms, and another division would give other shares.", "zero_of_the_shifts": "The blank only adds HfO₂ to HfO₂, which should shift nothing, yet its vacuum step lies 0.41 ± 0.05 V from that of the stack with no layer, for an unknown cause. So the zero of these shifts is unsure by about that much, and those from the blank were mostly more negative than the measured ones. This layer's mean shift is negative from the blank and positive from the stack with no layer, so the calculation doesn't show which way it moves a threshold.", "threshold_shift_of_all_cells_V": {"mean": -0.184, "standard_error": 0.105, "cells": 127, "mean_from_the_stack_with_no_layer": 0.22}, "r2SCAN": {"vacuum_step_hafnia_less_silica_eV": -1.544, "slab_gap_eV": 4.3, "highest_filled_state_shares": {"Si": 0.0, "O": 0.95, "Hf": 0.05, "B": 0.0}, "lowest_empty_state_shares": {"Si": 0.0, "O": 0.4, "Hf": 0.6, "B": 0.0}, "threshold_shift_V": -0.217, "largest_force_left_eV_per_angstrom": 0.223, "dopants": {"B": {"effective_coordination_number": 3.05, "oxygen_bond_angstrom": 1.375, "share_of_its_oxygens_on_Si": 0.31, "share_of_its_oxygens_on_Hf": 0.45}}, "Si_O_Si_bridges": 42, "oxygens_on_one_Si": 12, "O_O_bonds": 0}, "structure_from_the_learned_potentials": {"cell_angstrom": [10.5, 10.5, 30.0], "elements": "Si O O Si O O O O O O O O O O Si O O O O Si O Si O Si O O O Si O O Si O Si Si O O O O O Si O O Si Si Si Si Si O O O O O O Si Si O O O Si Si Si Si O O O O O O Si Si O O O O Hf O O Hf Hf O O Hf O O O O O Hf Hf O O Hf Hf O O Hf O O O O O Hf O O O Hf Hf Hf O O Hf O O O Hf O O O O O O O O Hf O Hf Hf Hf Hf O O O O O O O O Hf Hf Hf Hf O O O O O B B B O B B O B O O B O O O B O B O O O O O B B O B O O", "tags": "100111110011010010000000101011011001100100010100000110010011110011111001221221222221111112221121211121212221121212221122112211212111221212221111111111111111111111111111111111", "positions_angstrom": [[5.835, 4.438, 9.66], [6.033, 1.217, 6.461], [3.886, 8.082, 8.777], [3.111, 3.686, 10.942], [0.985, 1.248, 12.147], [0.566, 6.593, 12.097], [9.968, 0.39, 10.146], [7.147, 4.832, 10.617], [4.447, 2.524, 8.187], [1.002, 2.716, 5.424], [3.054, 3.409, 12.541], [0.058, 3.259, 12.998], [8.086, 0.843, 8.146], [1.576, 7.548, 9.933], [3.244, 1.565, 8.717], [6.092, 9.52, 7.993], [2.166, 4.955, 10.641], [9.304, 9.105, 8.196], [6.905, 5.936, 6.189], [1.547, 9.244, 6.028], [5.449, 5.414, 8.44], [9.769, 4.477, 8.656], [0.288, 3.91, 7.556], [2.596, 6.413, 6.151], [6.505, 0.103, 12.349], [10.462, 9.365, 5.748], [7.788, 9.595, 10.268], [6.982, 0.121, 7.163], [3.158, 5.87, 13.539], [6.574, 3.026, 9.223], [2.14, 1.703, 6.039], [2.711, 3.83, 15.099], [6.578, 9.375, 11.309], [4.805, 9.402, 8.964], [7.857, 9.764, 6.095], [9.174, 3.26, 9.518], [10.313, 8.082, 14.251], [8.753, 5.523, 7.966], [1.642, 5.239, 5.553], [3.58, 4.328, 13.796], [5.622, 3.816, 6.288], [9.032, 7.354, 6.132], [8.516, 5.862, 6.402], [7.621, 1.202, 12.662], [4.952, 2.414, 6.637], [10.337, 0.191, 11.731], [9.152, 8.893, 6.56], [4.192, 6.049, 6.131], [2.104, 0.169, 5.487], [2.278, 7.878, 5.446], [9.487, 4.816, 5.541], [2.833, 2.284, 10.129], [0.359, 9.2, 11.974], [5.515, 5.344, 6.804], [2.284, 7.912, 8.528], [5.193, 9.447, 10.504], [2.138, 6.531, 7.706], [2.01, 1.713, 7.675], [8.808, 10.271, 9.203], [0.748, 7.97, 12.956], [1.057, 6.141, 10.616], [7.775, 3.323, 10.293], [3.814, 0.082, 8.555], [1.738, 9.137, 7.631], [10.391, 5.49, 9.753], [6.757, 7.997, 12.11], [4.591, 4.227, 10.625], [5.174, 4.212, 13.952], [6.345, 4.008, 17.196], [0.465, 4.179, 5.966], [3.65, 2.209, 5.689], [3.645, 0.197, 20.267], [7.371, 10.034, 24.51], [2.123, 3.023, 24.527], [7.188, 8.392, 20.268], [2.123, 10.028, 24.515], [4.566, 6.52, 24.576], [6.927, 4.898, 14.546], [5.995, 3.023, 23.036], [9.81, 3.027, 24.573], [7.37, 3.03, 24.503], [0.75, 10.028, 23.043], [9.812, 6.53, 24.567], [7.036, 0.573, 15.885], [4.603, 7.72, 13.021], [9.46, 9.429, 16.072], [1.629, 7.691, 16.695], [5.082, 1.62, 19.74], [0.109, 8.248, 20.349], [2.123, 6.53, 24.526], [4.566, 3.018, 24.571], [0.752, 3.029, 23.052], [1.966, 1.291, 20.462], [1.912, 8.66, 18.905], [10.136, 4.778, 22.758], [3.958, 9.394, 18.682], [2.159, 8.276, 22.563], [0.797, 1.462, 18.918], [6.34, 10.287, 20.883], [7.434, 0.961, 18.863], [7.407, 8.277, 22.558], [2.307, 4.845, 20.42], [10.134, 8.279, 22.752], [0.956, 6.501, 20.927], [2.162, 4.78, 22.57], [8.665, 8.278, 24.14], [3.415, 1.27, 24.148], [8.251, 10.492, 17.264], [6.435, 3.533, 18.711], [7.409, 4.786, 22.554], [10.389, 3.211, 18.955], [4.566, 10.02, 24.574], [7.078, 1.991, 13.963], [9.812, 10.028, 24.566], [8.662, 1.278, 24.137], [7.406, 1.279, 22.552], [8.76, 7.131, 20.095], [6.265, 6.295, 20.59], [10.134, 1.281, 22.753], [4.879, 1.271, 22.752], [1.255, 4.603, 18.796], [8.902, 2.884, 20.4], [4.884, 4.774, 22.761], [3.415, 8.27, 24.149], [6.306, 2.85, 20.978], [7.484, 4.408, 20.289], [8.662, 4.778, 24.14], [8.598, 6.734, 17.879], [5.996, 10.024, 23.041], [3.487, 2.82, 20.047], [8.915, 9.649, 20.457], [8.816, 4.852, 18.755], [2.159, 1.283, 22.564], [4.883, 8.272, 22.758], [0.979, 3.119, 20.924], [7.372, 6.529, 24.52], [10.389, 7.782, 18.324], [0.753, 6.529, 23.049], [6.001, 6.524, 23.046], [3.418, 4.771, 24.154], [8.148, 0.97, 20.662], [3.45, 6.257, 16.751], [3.816, 8.607, 16.859], [0.893, 10.054, 20.986], [6.673, 2.948, 15.995], [2.324, 8.072, 13.363], [10.046, 2.468, 16.158], [1.722, 2.934, 15.269], [4.504, 5.659, 17.349], [9.385, 2.744, 15.01], [9.549, 3.541, 13.871], [6.923, 1.776, 15.299], [7.76, 2.328, 11.528], [3.376, 7.2, 13.327], [5.341, 6.166, 18.315], [7.272, 5.248, 16.606], [9.675, 8.215, 15.454], [3.832, 6.038, 20.139], [9.069, 0.486, 12.733], [1.518, 1.929, 14.345], [1.171, 8.067, 17.901], [9.386, 1.898, 17.208], [5.941, 7.448, 13.068], [0.838, 2.961, 16.351], [6.517, 6.699, 14.037], [9.18, 7.078, 16.051], [5.135, 8.116, 19.661], [4.809, 4.417, 16.863], [5.037, 6.596, 19.684], [3.019, 7.544, 16.715], [8.616, 4.478, 13.637], [0.902, 2.156, 13.151], [7.606, 8.571, 18.182], [4.859, 0.545, 18.104]]}, "structure_after_r2SCAN": {"cell_angstrom": [10.5, 10.5, 30.0], "elements": "Si O O Si O O O O O O O O O O Si O O O O Si O Si O Si O O O Si O O Si O Si Si O O O O O Si O O Si Si Si Si Si O O O O O O Si Si O O O Si Si Si Si O O O O O O Si Si O O O O Hf O O Hf Hf O O Hf O O O O O Hf Hf O O Hf Hf O O Hf O O O O O Hf O O O Hf Hf Hf O O Hf O O O Hf O O O O O O O O Hf O Hf Hf Hf Hf O O O O O O O O Hf Hf Hf Hf O O O O O B B B O B B O B O O B O O O B O B O O O O O B B O B O O", "tags": "100111110011010010000000101011011001100100010100000110010011110011111001221221222221111112221121211121212221121212221122112211212111221212221111111111111111111111111111111111", "positions_angstrom": [[5.851, 4.441, 9.662], [6.033, 1.217, 6.461], [3.886, 8.082, 8.777], [3.138, 3.681, 10.939], [1.054, 1.228, 12.203], [0.602, 6.59, 12.093], [10.018, 0.416, 10.124], [7.17, 4.85, 10.597], [4.447, 2.524, 8.187], [1.002, 2.716, 5.424], [3.153, 3.403, 12.538], [0.153, 3.229, 13.086], [8.086, 0.843, 8.146], [1.588, 7.522, 9.928], [3.244, 1.565, 8.717], [6.092, 9.52, 7.993], [2.156, 4.918, 10.648], [9.304, 9.105, 8.196], [6.905, 5.936, 6.189], [1.547, 9.244, 6.028], [5.449, 5.414, 8.44], [9.769, 4.477, 8.656], [0.288, 3.91, 7.556], [2.596, 6.413, 6.151], [6.526, 0.175, 12.302], [10.462, 9.365, 5.748], [7.834, 9.62, 10.277], [6.982, 0.121, 7.163], [3.331, 5.852, 13.485], [6.563, 2.995, 9.288], [2.14, 1.703, 6.039], [3.018, 3.82, 15.117], [6.628, 9.399, 11.319], [4.805, 9.402, 8.964], [7.857, 9.764, 6.095], [9.166, 3.258, 9.508], [10.664, 8.206, 14.243], [8.753, 5.523, 7.966], [1.642, 5.239, 5.553], [3.778, 4.317, 13.746], [5.622, 3.816, 6.288], [9.032, 7.354, 6.132], [8.516, 5.862, 6.402], [7.701, 1.199, 12.666], [4.952, 2.414, 6.637], [10.413, 0.193, 11.704], [9.152, 8.893, 6.56], [4.192, 6.049, 6.131], [2.104, 0.169, 5.487], [2.278, 7.878, 5.446], [9.487, 4.816, 5.541], [2.856, 2.274, 10.138], [0.466, 9.204, 11.887], [5.515, 5.344, 6.804], [2.284, 7.912, 8.528], [5.244, 9.386, 10.502], [2.138, 6.531, 7.706], [2.01, 1.713, 7.675], [8.837, 10.288, 9.199], [0.926, 7.992, 12.859], [1.067, 6.118, 10.611], [7.788, 3.333, 10.321], [3.814, 0.082, 8.555], [1.738, 9.137, 7.631], [10.388, 5.478, 9.762], [6.907, 8.075, 12.201], [4.596, 4.264, 10.612], [5.377, 4.174, 13.844], [7.098, 3.971, 17.268], [0.465, 4.179, 5.966], [3.65, 2.209, 5.689], [4.396, 0.006, 20.353], [8.191, 9.838, 24.58], [2.943, 2.827, 24.597], [7.947, 8.22, 20.319], [2.943, 9.832, 24.585], [5.386, 6.324, 24.646], [7.013, 4.872, 14.682], [6.816, 2.827, 23.106], [10.63, 2.831, 24.643], [8.19, 2.835, 24.573], [1.57, 9.833, 23.113], [10.632, 6.334, 24.637], [7.634, 0.445, 15.936], [4.814, 7.715, 13.177], [10.079, 9.367, 16.249], [2.33, 7.658, 16.673], [5.862, 1.392, 19.843], [0.878, 8.053, 20.398], [2.943, 6.334, 24.596], [5.387, 2.822, 24.641], [1.572, 2.834, 23.122], [2.719, 1.116, 20.517], [2.643, 8.483, 18.938], [10.956, 4.582, 22.828], [4.675, 9.217, 18.773], [2.979, 8.08, 22.634], [1.65, 1.353, 18.899], [7.104, 10.092, 20.974], [8.019, 0.873, 18.982], [8.227, 8.082, 22.628], [3.122, 4.637, 20.495], [10.954, 8.083, 22.822], [1.746, 6.323, 20.996], [2.982, 4.585, 22.64], [9.485, 8.082, 24.21], [4.235, 1.075, 24.219], [8.788, 10.374, 17.361], [7.044, 3.553, 18.794], [8.229, 4.59, 22.624], [11.203, 3.074, 18.968], [5.386, 9.825, 24.644], [7.286, 1.882, 14.062], [10.632, 9.832, 24.636], [9.482, 1.082, 24.208], [8.226, 1.083, 22.622], [9.546, 6.987, 20.177], [7.076, 6.099, 20.5], [10.955, 1.086, 22.824], [5.699, 1.076, 22.822], [2.087, 4.442, 18.855], [9.695, 2.69, 20.4], [5.704, 4.578, 22.831], [4.235, 8.074, 24.219], [7.138, 2.629, 21.035], [8.268, 4.23, 20.331], [9.482, 4.582, 24.211], [9.331, 6.577, 17.91], [6.817, 9.828, 23.111], [4.269, 2.634, 20.156], [9.674, 9.529, 20.414], [9.6, 4.691, 18.821], [2.979, 1.087, 22.634], [5.703, 8.076, 22.828], [1.752, 2.939, 20.985], [8.192, 6.334, 24.59], [11.145, 7.56, 18.37], [1.573, 6.333, 23.119], [6.822, 6.328, 23.116], [4.238, 4.576, 24.224], [8.898, 0.829, 20.718], [4.211, 6.29, 16.517], [4.511, 8.601, 16.892], [1.662, 9.88, 21.043], [7.221, 2.792, 16.162], [2.53, 8.054, 13.12], [10.412, 2.386, 16.255], [2.006, 2.952, 15.291], [5.234, 5.725, 17.192], [9.666, 2.645, 15.162], [9.688, 3.462, 14.021], [7.405, 1.658, 15.4], [7.828, 2.39, 11.597], [3.563, 7.18, 13.269], [5.93, 6.125, 18.278], [8.067, 5.158, 16.702], [10.238, 8.201, 15.535], [4.633, 5.836, 20.228], [9.127, 0.438, 12.685], [1.722, 1.972, 14.365], [1.89, 7.921, 17.919], [9.934, 1.7, 17.324], [6.155, 7.469, 13.175], [1.169, 2.999, 16.419], [6.762, 6.688, 14.114], [9.893, 7.006, 16.106], [5.864, 7.95, 19.772], [5.692, 4.561, 16.577], [5.777, 6.448, 19.703], [3.72, 7.561, 16.642], [8.698, 4.348, 13.837], [1.024, 2.148, 13.203], [8.283, 8.379, 18.259], [5.604, 0.341, 18.195]]}, "run_times": ["melt and quench of 2 cells with the learned potential PET-MAD, 64 runs (174 atoms): 2,327 to 4,877 s each on 4 vCPUs (AMD EPYC, Intel Xeon).", "r²SCAN relaxation, 128 runs (174 atoms): 106 to 581 s each on 16 vCPUs (AMD EPYC, Intel Xeon).", "HSE06 single point, 4 runs (174 atoms): 406 to 969 s each on 16 vCPUs (AMD EPYC, Intel Xeon)."]}